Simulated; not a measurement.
{"formula": "Rb2PuBr6", "space_group": "Fm-3m", "property": "Bader charges", "method": {"name": "r²SCAN+U (U = 1 eV on Pu), with Bader's analysis of the density", "program": "our DFT code", "known_error": "In our tests on over 100 crystals, our DFT code's and VASP's mean charges of an element differed by 0.01 e in the median, and by about 0.3 e at most, in perchlorates, where our DFT code's match a calculation with all the electrons."}, "notes": ["A Bader charge is not an oxidation state: in a salt it's usually smaller, and in an alloy it also counts how the atoms share the space.", "Our own script averages the atoms' charges, and gives any maximum of the density on a bond between two like atoms of a non-metal or metalloid to those atoms.", "The values leave out spin–orbit coupling.", "The remaining notes are on the crystal's structure and ground state.", "An order of f orbitals can distort a crystal far more here than it really does.", "r²SCAN+U can choose the wrong magnetic order, or give one to a crystal that really has none."], "caution": "The crystal's structure or ground state is in some doubt; see the notes after the results.", "structure": {"cell": {"a": 10.987}, "sites": [["Rb", "8c", 0.25, 0.25, 0.25], ["Pu", "4a", 0, 0, 0], ["Br", "24e", 0.2507, 0, 0]], "relaxed_in": "r²SCAN+U (U = 1 eV on Pu)", "starting_structure": "a calculated one from the Alexandria database"}, "values": {"mean_charges_e": {"Rb": 0.89, "Pu": 2.08, "Br": -0.64}, "mean_basin_volumes_Å3": {"Rb": 31.9, "Pu": 18.8, "Br": 41.3}}, "ground_state": {"method": "r²SCAN+U", "program": "our DFT code", "energy_above_hull_meV_per_atom": 0, "magnetic_order": "antiferromagnetic"}, "notes_on_the_results": {"notes": ["The remaining notes are on the crystal's structure and ground state.", "The ground state's moments on plutonium are the spins alone, without the orbital moments that spin–orbit coupling brings. The real moments on plutonium, and their order, may be quite different, or they may vanish.", "The spins lie 7.7 Å or more apart and hardly couple, so they would be paramagnetic at all but the lowest temperatures.", "An order of the f orbitals strains the crystal by up to 1.6% and shifts atoms by up to 0.08 Å, which is averaged out in the structure that is given."]}, "run_times": {"this_property": ["Our DFT code, r²SCAN+U single point with Bader charges (18 atoms, 64 k-points, spin-polarised): 34 s on 16 vCPUs (AMD EPYC)."]}}